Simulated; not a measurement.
{"series": "Capture at the levels of O_N–Si_Al in wurtzite AlN", "what_changes": "the charge", "about": "These values are gathered from the members' own records, and the series may have further members that aren't given here. A pair of members is compared in the methods that have both. The methods disagree on it if two put it in opposite orders, each by more than any stated margin, and it's otherwise too close to tell if one is within that margin. Signs are counted likewise. A percentage is null where the mean size is within the margin. Agreement between methods doesn't show that they're right.", "quantities": [{"quantity": "the level above the valence band, in eV", "methods_and_checks": ["DFT, in supercells of 120 to 224 sites, with the screened hybrid HSE06, r²SCAN with 1/ε∞ of exact exchange (DD-r²SCAN), the middle-range hybrid HISS and plain r²SCAN. Each has its own band edges and its own curves, along the line between the two charges' minima. A small v is a vacancy. HSE06's levels passed their lab check, missing 55 measured ones, mostly in Si, Ge and GaN, by 0.13 eV on average (10% of the gap), while HISS's and r²SCAN's failed it. HSE06's differences within a host missed by 0.14 eV, nearly their own mean size, its only three in oxides were about 0.4 eV too shallow, and no gate oxide or silicon nitride was checked."], "members": [{"member": "(+2/+1)", "note": "+1 is never the stable charge. Its own record has further notes.", "HSE06": 3.99, "DD-r²SCAN": 4.42, "HISS": 4.51, "r²SCAN": 3.35}, {"member": "(+1/0)", "note": "+1 is never the stable charge.", "HSE06": 3.62, "DD-r²SCAN": 4.29, "HISS": 4.24, "r²SCAN": 3.17}], "agreement": {"margin": 0.03, "all methods": {"on_each_member's_sign": {"disagree": 0}, "on_each_pair's_order": {"disagree": 0}}, "DD-r²SCAN against HSE06": {"on_each_member's_sign": {"disagree": 0}, "on_each_pair's_order": {"disagree": 0}, "mean_difference": 0.55, "mean_absolute_difference_as_percent_of_the_mean_size": 14.5, "mean_absolute_difference_in_changes_between_members_as_percent_of_their_mean_size": 64.9}, "HISS against HSE06": {"on_each_member's_sign": {"disagree": 0}, "on_each_pair's_order": {"disagree": 0}, "mean_difference": 0.57, "mean_absolute_difference_as_percent_of_the_mean_size": 15.0, "mean_absolute_difference_in_changes_between_members_as_percent_of_their_mean_size": 27.0}, "r²SCAN against HSE06": {"on_each_member's_sign": {"disagree": 0}, "on_each_pair's_order": {"disagree": 0}, "mean_difference": -0.545, "mean_absolute_difference_as_percent_of_the_mean_size": 14.3, "mean_absolute_difference_in_changes_between_members_as_percent_of_their_mean_size": 51.4}}}, {"quantity": "the mean of the two charges' relaxation energies, in eV", "methods_and_checks": ["DFT, in supercells of 120 to 224 sites, with the screened hybrid HSE06, r²SCAN with 1/ε∞ of exact exchange (DD-r²SCAN), the middle-range hybrid HISS and plain r²SCAN. Each has its own band edges and its own curves, along the line between the two charges' minima. A small v is a vacancy. These missed their lab check: 20 in HSE06, mostly in GaN, were too large by 0.17 eV on average (53% of their mean), as an offset and not a factor, though changes within a host were good to 28%."], "members": [{"member": "(+2/+1)", "note": "+1 is never the stable charge. Its own record has further notes. HSE06's, DD-r²SCAN's, HISS's and r²SCAN's rest on an extended curve.", "DD-r²SCAN": 2.21, "HISS": 2.29}, {"member": "(+1/0)", "note": "+1 is never the stable charge.", "HSE06": 1.3, "DD-r²SCAN": 1.36, "HISS": 1.4, "r²SCAN": 1.29}]}, {"quantity": "the classical barrier to capturing an electron, in eV, where the level is in the gap and the curves give one under 2.5", "methods_and_checks": ["DFT, in supercells of 120 to 224 sites, with the screened hybrid HSE06, r²SCAN with 1/ε∞ of exact exchange (DD-r²SCAN), the middle-range hybrid HISS and plain r²SCAN. Each has its own band edges and its own curves, along the line between the two charges' minima. A small v is a vacancy. These missed their lab check: half of 16 in HSE06 were 0.12 to 2.3 eV where the measured activation energy is under 0.09, so a high one doesn't show that the real capture is slow."], "members": [{"member": "(+2/+1)", "note": "+1 is never the stable charge. Its own record has further notes. HSE06's, DD-r²SCAN's, HISS's and r²SCAN's rest on an extended curve.", "HSE06": 0.01, "DD-r²SCAN": 0.0, "HISS": 0.01, "r²SCAN": 0.03}, {"member": "(+1/0)", "note": "+1 is never the stable charge.", "r²SCAN": 0.07}]}, {"quantity": "the classical barrier to capturing a hole, in eV, where the level is in the gap and the curves give one under 2.5", "methods_and_checks": ["DFT, in supercells of 120 to 224 sites, with the screened hybrid HSE06, r²SCAN with 1/ε∞ of exact exchange (DD-r²SCAN), the middle-range hybrid HISS and plain r²SCAN. Each has its own band edges and its own curves, along the line between the two charges' minima. A small v is a vacancy. These missed their lab check: half of 16 in HSE06 were 0.12 to 2.3 eV where the measured activation energy is under 0.09, so a high one doesn't show that the real capture is slow."], "members": [{"member": "(+2/+1)", "note": "+1 is never the stable charge. Its own record has further notes."}, {"member": "(+1/0)", "note": "+1 is never the stable charge."}]}]}